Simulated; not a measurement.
{"material": "amorphous Si₈₇Sr₁₃ oxynitride with 67% N", "nominal_atomic_percent": {"N": 39.09, "O": 19.25, "Si": 36.24, "Sr": 5.41}, "how_its_cells_were_made": "The learned potential PET-MAD-S 1.6 cooled 6 melts of about 102 atoms (starting temperature 3600 to 4400 K) at 79 to 97 K/ps, with its pressure corrected to DFT's, to 45% of their starting temperature, and then to 300 K in a few ps. VASP, in r²SCAN+rVV10 without spin, then relaxed each glass's atoms and volume at 0 K. Springs kept the hot anions from pairing. So fast a quench leaves more disorder than a real glass has, and the composition may really crystallise or unmix.", "cells": 6, "density": {"method": "The volume that VASP's r²SCAN+rVV10 gave after the learned potential's quench.", "known_error": "It was 4% from the measured density (root mean square) in 45 oxide glasses and dense films.", "g_per_cm3": 3.1}, "thermal_conductivity": {"method": "Calculated by the harmonic theory of Allen and Feldman, in r²SCAN+rVV10 without spin, by our plane-wave PAW DFT code. That relaxed each cell's atoms again at its volume, to 0.003 eV/Å, and found its force constants by perturbation theory, at 500 eV and Γ. They were interpolated to 4×4×4 wavevectors, with the long-ranged forces of the Born charges. A mode's diffusivity sums its couplings to the others by the heat flux, and we gave that sum's delta function a Gaussian's standard deviation of 1.5 to 1.7 meV, which is four spacings of the lower half of the modes. The modes have Bose–Einstein statistics, and the structure is frozen at every temperature. Anharmonicity, the long free paths of sound waves, any electrons' heat and a film's interfaces are left out.", "known_error": "It usually reads low, and it failed its check on films. For about 55 bulk oxide glasses at room temperature, it gave a median 0.8 of the measured value, and 0.65 to 1.1 for eight in ten. About a quarter of those were measured as diffusivities, which we multiplied by our own heat capacities. For 19 oxide and nitride films the median was 0.8 too, but that range was 0.5 to 1.6, and it predicted the changes between one laboratory's films no better than assuming none. In–Zn and In–Ga–Zn oxides read 0.45 to 0.75, and no oxide of Hf or Zr could be checked. Other temperatures are nearly unchecked, and the cold values can be much lower still, as Si₃N₄'s was at 100 K.", "numerical_tests": "In tests on three to fourteen oxide cells each, other k-points, a higher cutoff or HSE06 moved the value at 300 K by under 2%. Twice the atoms moved Al₂O₃'s by 2%, and SiO₂'s by −1 ± 8%. VASP's force constants, with our own sum, agreed within 3% in two cells.", "at_300_k_w_per_m_k": 0.984, "its_standard_error_over_the_cells": 0.01, "by_cell_at_300_k_w_per_m_k": {"1": 1.01, "2": 1.02, "3": 0.936, "4": 0.976, "5": 0.977, "6": 0.987}, "thermal_diffusivity_at_300_k_mm2_per_s": 0.507, "by_temperature_w_per_m_k": {"100 K": 0.39, "150 K": 0.605, "200 K": 0.768, "250 K": 0.891, "300 K": 0.984, "400 K": 1.11, "500 K": 1.19, "600 K": 1.24}}, "minimum_thermal_conductivity": {"method": "Cahill and Pohl's formula, for comparison, with the speeds of sound from Voigt's averages of VASP's r²SCAN+rVV10 elastic constants. For those a learned potential proposed how the ions follow a strain.", "known_error": "For about 75 oxides and nitrides, the value at 300 K was a median 1.0 times the measured one, and 0.7 to 1.6 for eight in ten. Such cells' Young's moduli average about a fifth under the measured ones, so the speeds are probably a tenth low.", "longitudinal_and_transverse_speeds_km_per_s": [7.52, 4.3], "at_300_k_w_per_m_k": 1.3, "at_high_temperature_w_per_m_k": 1.7}, "thermodynamics": {"method": "Our harmonic sums over the same r²SCAN+rVV10 modes of our DFT code, at constant volume.", "known_error": "They weren't checked against measurements. They leave out anharmonicity, expansion, the glass transition and the configurational entropy.", "heat_capacity_j_per_g_k": {"100 K": 0.196, "150 K": 0.326, "200 K": 0.442, "250 K": 0.543, "300 K": 0.627, "400 K": 0.753, "500 K": 0.837, "600 K": 0.893}, "vibrational_entropy_at_300_k_j_per_k_and_mole_of_atoms": 12.9, "zero_point_energy_mev_per_atom": 103.0}, "vibrations": {"method": "Our sums over the same harmonic r²SCAN+rVV10 modes and Allen–Feldman diffusivities of our DFT code, with the cells pooled. A participation ratio is 1 where all atoms share a mode's energy equally.", "known_error": "They weren't checked against measurements. In four cells of various glasses, VASP's wavenumbers agreed within about 5 cm⁻¹ (root mean square). So small a cell describes the lowest band poorly, and overstates a localised mode's participation ratio.", "columns": ["per cent of the modes", "their mean diffusivity in mm²/s", "per cent of the conductivity at 300 K", "their mean participation ratio at Γ", "per cent of the infrared intensity at Γ, by the Born charges of every cell"], "by_wavenumber_per_cm": {"0 to 100": [4.3, 0.718, 10.3, 0.07, 0.5], "100 to 200": [10.2, 0.646, 21.0, 0.33, 1.1], "200 to 300": [11.5, 0.638, 21.8, 0.47, 1.4], "300 to 400": [12.9, 0.573, 19.7, 0.48, 3.3], "400 to 500": [11.8, 0.46, 12.6, 0.46, 6.9], "500 to 600": [7.5, 0.347, 5.1, 0.39, 5.4], "600 to 700": [7.3, 0.276, 3.2, 0.33, 6.0], "700 to 800": [8.1, 0.224, 2.3, 0.3, 13.0], "800 to 900": [8.0, 0.208, 1.6, 0.24, 21.7], "900 to 1000": [7.1, 0.234, 1.2, 0.2, 20.0], "1000 to 1100": [6.0, 0.241, 0.8, 0.16, 12.0], "1100 to 1200": [4.1, 0.217, 0.4, 0.11, 6.8], "1200 to 1300": [1.1, 0.079, 0.0, 0.04, 1.5], "1300 to 1400": [0.1, 0.032, 0.0, 0.02, 0.4]}}, "dielectric_response": {"method": "Perturbation theory in r²SCAN+rVV10 by our DFT code, on a shifted 2×2×2 mesh, with the ions' part from the harmonic modes at Γ. One soft mode can dominate that part in a cell, so these are medians over every cell.", "known_error": "These weren't themselves checked against measurements. In 356 oxide cells both constants were a median 2% above those of a method in VASP, whose static constant erred by about 25% against measured oxides. That one was 1.6 to 1.8 times too high for five of nine films with much La or Zr, and only 0.4 to 0.6 of the four highest measured constants, those of Nb₂O₅, SrTa₂O₆, LaLuO₃ and a bismuth borate.", "electronic_dielectric_constant": 3.46, "static_dielectric_constant": 8.49, "mean_born_charges_e": {"N": -2.3, "O": -1.97, "Si": 3.15, "Sr": 2.51}}, "run_times": ["r²SCAN+rVV10 relaxation, perturbation theory with a field and Allen–Feldman sums in our DFT code, 6 runs (99 to 103 atoms): 398 to 488 s each on 16 vCPUs (AMD EPYC)."]}